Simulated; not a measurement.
{"formula": "MnFe6Co2", "space_group": "C2/m", "property": "plasma frequency and Fermi velocity", "method": {"name": "r²SCAN", "program": "The DFT code and BoltzTraP2 26.3.1", "known_error": "In our tests on 28 metals, its plasma frequencies missed the measured ones by 13% in the median and were mostly too high, most of all in the magnets Fe and FeSn, at 1.7 and 2.6 times the measured."}, "notes": ["BoltzTraP2 interpolated the bands from 4734 irreducible k-points. The sums over the Fermi surface are at 300 K, without spin–orbit coupling. The plasma frequency is Drude's, unscreened. All electrons are taken to have one mean free path λ, which isn't calculated. Correlations that make electrons heavier are left out.", "These are the figures of the magnetic order that is given, and can change much with that order.", "The remaining notes are on the crystal's structure and ground state.", "r²SCAN puts the magnetic metals Cr, Fe and Co too low in energy beside many of their compounds, so one that has been made can seem unstable, most of all where that element is among its competing phases.", "r²SCAN can give a metal moments that are too large, or that the real one lacks, and can choose the wrong order."], "structure": {"cell": {"a": 11.944, "b": 4.02, "c": 4.775, "beta": 112.62}, "sites": [["Mn", "2a", 0, 0, 0], ["Fe", "4i", 0.2221, 0, 0.1027], ["Fe", "4i", 0.3343, 0, 0.668], ["Fe", "4i", 0.4406, 0, 0.2293], ["Co", "4i", 0.1125, 0, 0.5617]], "relaxed_in": "r²SCAN", "starting_structure": "a calculated one from the Alexandria database"}, "values": {"plasma_frequency_eV": 5.13, "rms_fermi_velocity_1e5_m_per_s": 4.31, "resistivity_times_mean_free_path_1e-16_ohm_m2": 11.2, "lowest_plasma_frequency_eV": 4.96, "highest_plasma_frequency_eV": 5.32, "resistivity_times_mean_free_path_along_best_axis_1e-16_ohm_m2": 10.3, "resistivity_times_mean_free_path_along_worst_axis_1e-16_ohm_m2": 12.6, "spin_polarisation_of_current_percent": 68}, "ground_state": {"method": "r²SCAN", "program": "dft", "energy_above_hull_meV_per_atom": 82, "magnetic_order": "ferromagnetic"}, "notes_on_the_results": {"notes": ["The plasma frequency is 5.32 eV along c, 5.10 along b and 4.96 normal to the bc plane, with a root mean square of 5.13.", "The resistivity times λ is 10.3 × 10⁻¹⁶ Ω m² along b, 11.0 at 31° from the normal to the ab plane and 12.6 at 13° from [10−1], with a harmonic mean of 11.2.", "The mean plasma frequency is 4.70 eV for the majority spin and 2.05 eV for the minority spin, which add in squares. In these sums the two spins have 0.13 and 0.50 states per eV and atom, with root-mean-square velocities of 8.62 and 1.94 × 10⁵ m/s. With one relaxation time, the current's spin polarisation is 68%, in favour of the majority spin."]}, "run_times": {"this_property": ["r²SCAN single point with band energies, 22 runs (9 atoms, 864 k-points, spin-polarised): from 21 s (bands at 395 k-points) to 60 s (bands at 391 k-points) on 16 vCPUs (AMD EPYC), summing to 13 min.", "BoltzTraP2, band interpolation and Boltzmann transport, 3 runs (9 atoms, 13 bands): from 27 s (524 irreducible k-points) to 36 s (1,566 irreducible k-points) on 4 vCPUs (AMD EPYC), summing to 94 s.", "BoltzTraP2, band interpolation and Boltzmann transport (9 atoms, 13 bands, 4,734 irreducible k-points): 2.8 min on 32 vCPUs (AMD EPYC).", "Together these used 5.0 vCPU-hours."]}}